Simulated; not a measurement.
{"formula": "Ca2MgZn4Ga3", "space_group": "P-4m2", "property": "relaxed structure and formation energy", "method": {"name": "r²SCAN", "program": "dft", "known_error": "On alloys and other crystals with few anions or none in our tests, it missed measured formation enthalpies by 0.05 eV per atom and volumes by 1.5% on average. Its competing phases and elements may have used any of our builds. Put on one zero, their energies agreed within 0.13 meV per atom in nine of ten, but about one magnetic run in fifty ended in another state."}, "notes": ["A learned potential took the relaxation's first steps, and DFT finished it. No distortion of lower symmetry was looked for, except any that an order of spins or orbitals brings, so the crystal may be unstable against one.", "The hull is built from a list of measured and predicted phases of these elements, in the same method. Most of those were relaxed by a learned potential and then loosely by DFT, which in a few left the potential's cell as it was.", "The states at the Fermi level are averaged over about 0.1 eV.", "A label such as Zn1 counts that element's sites, in the structure's order.", "Our list of phases has no other structure of this formula, so none was compared."], "structure": {"cell": {"a": 4.206, "c": 11.012}, "sites": [["Ca", "2g", 0, 0.5, 0.2618], ["Mg", "1a", 0, 0, 0], ["Zn", "1c", 0.5, 0.5, 0.5], ["Zn", "1d", 0, 0, 0.5], ["Zn", "2g", 0, 0.5, 0.8551], ["Ga", "1b", 0.5, 0.5, 0], ["Ga", "2g", 0, 0.5, 0.6319]], "relaxed_in": "r²SCAN", "before_relaxation": {"source": "a calculated one from the Alexandria database", "space_group": "P-4m2", "cell": {"a": 4.267, "c": 11.074}, "sites": [["Ca", "2g", 0, 0.5, 0.2622], ["Mg", "1a", 0, 0, 0], ["Zn", "1c", 0.5, 0.5, 0.5], ["Zn", "1d", 0, 0, 0.5], ["Zn", "2g", 0, 0.5, 0.8562], ["Ga", "1b", 0.5, 0.5, 0], ["Ga", "2g", 0, 0.5, 0.6313]]}}, "values": {"formation_energy_eV_per_atom": -0.352, "energy_above_hull_meV_per_atom": 44, "cohesive_energy_eV_per_atom": 2.38, "band_gap_eV": 0.0, "states_at_fermi_level_per_eV_per_atom": 0.38, "unenhanced_sommerfeld_coefficient_mJ_per_K2_per_mol_of_atoms": 0.89, "density_g_per_cm3": 4.9, "volume_Å3_per_atom": 19.48, "magnetic_order": "none", "dimensions_of_bonding": 3, "is_polar": false, "nearest_neighbours_Å": {"Zn–Ga": 2.46, "Mg–Zn": 2.64, "Ca–Ga": 3.2}, "neighbours": {"Ca": "6 Ga (4 at 3.20 and 2 at 3.57 Å), 8 Zn (4 at 3.24 and 4 at 3.36 Å) and 2 Mg at 3.57 Å", "Mg": "4 Zn at 2.64 Å, 4 Ga at 2.97 Å and 4 Ca at 3.57 Å [distorted cuboctahedron]", "Zn1 and Zn2": "4 Ga at 2.56 Å, 4 Zn at 2.97 Å and 4 Ca at 3.36 Å [distorted cuboctahedron]", "Zn3": "3 Ga (1 at 2.46 and 2 at 2.64 Å), 2 Mg at 2.64 Å and 4 Ca at 3.24 Å", "Ga1": "4 Zn at 2.64 Å, 4 Mg at 2.97 Å and 4 Ca at 3.57 Å [distorted cuboctahedron]", "Ga2": "5 Zn (1 at 2.46 and 4 at 2.56 Å) and 4 Ca at 3.20 Å"}, "lowest_mixture_of_other_formulas": [{"formula": "CaGa2", "space_group": "P6_3/mmc", "share_of_atoms": 0.45, "formation_energy_eV_per_atom": -0.601, "structure_is_from": "the Materials Project"}, {"formula": "CaMg2Zn9", "space_group": "R-3m", "share_of_atoms": 0.3, "formation_energy_eV_per_atom": -0.221, "structure_is_from": "Alexandria"}, {"formula": "CaMgZn5", "space_group": "Pnma", "share_of_atoms": 0.175, "formation_energy_eV_per_atom": -0.263, "structure_is_from": "Alexandria"}, {"formula": "MgZn2", "space_group": "P6_3/mmc", "share_of_atoms": 0.075, "formation_energy_eV_per_atom": -0.165, "structure_is_from": "the Materials Project"}], "energy_above_that_mixture_meV_per_atom": 44}, "notes_on_the_results": {"notes": ["The formation energy is relative to fcc Ca, hcp Mg, hcp Zn and α-Ga.", "No lower state came from starting with parallel spins."]}, "run_times": {"relaxation_and_ground_state": ["The learned potential PET-MAD, first guess at the structure, which DFT may not use (10 atoms): 11 s on 4 vCPUs (AMD EPYC).", "r²SCAN single point, 5 runs (10 atoms): from 12 s (196 k-points, light settings) to 25 s (432 k-points) on 4 vCPUs (AMD EPYC), summing to 93 s.", "r²SCAN relaxation (10 atoms, 196 k-points, 5 steps): 25 s on 4 vCPUs (AMD EPYC).", "r²SCAN relaxation (10 atoms, 432 k-points, 6 steps): 15 s on 16 vCPUs (AMD EPYC).", "r²SCAN single point with band energies (10 atoms, 256 k-points, bands at 115 k-points): 14 s on 16 vCPUs (AMD EPYC).", "Together these used 16 vCPU-minutes."]}}